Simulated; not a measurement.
{"formula": "Tl4SrZn3F12", "space_group": "Im-3m", "property": "band gap", "method": {"name": "HSE06, without phonons or spin–orbit coupling, but for the values that name the coupling", "program": "dft", "known_error": "In our tests on ten halides of Tl or Pb, HSE06 without spin–orbit coupling missed the measured gap by 0.3 eV on average, either way."}, "notes": ["Whether the gap is direct is left open, since the calculated cell is nearly 4 copies of a smaller one, whose bands it folds together.", "The change that spin–orbit coupling makes to the gap is from HSE06 made self-consistent with it.", "In our tests on five halides of Tl or Pb, HSE06's gap with the coupling was 0.4 to 1.0 eV narrower than the measured one."], "values": {"band_gap_eV": 5.27, "gap_type": null, "least_direct_gap_eV": null, "band_gap_with_spin_orbit_eV": 5.08}, "structure": {"cell": {"a": 8.525}, "sites": [["Tl", "8c", 0.25, 0.25, 0.25], ["Sr", "2a", 0, 0, 0], ["Zn", "6b", 0, 0.5, 0.5], ["F", "12d", 0.25, 0, 0.5], ["F", "12e", 0.2731, 0, 0]], "relaxed_in": "r²SCAN", "starting_structure": "a calculated one from the Alexandria database"}, "ground_state": {"method": "r²SCAN", "program": "dft", "energy_above_hull_meV_per_atom": 38, "band_gap_eV": 4.55, "band_gap_with_spin_orbit_eV": 4.34, "magnetic_order": "none"}, "run_times": {"this_property": ["HSE06 single point with band energies, 2 runs (20 atoms, 3×3×3 k-mesh): 18 s (bands at 1 k-point) and 19 s (bands at 3 k-points) on 16 vCPUs (Intel Xeon).", "HSE06+SOC single point with band energies (20 atoms, 3×3×3 k-mesh, bands at 1 k-point): 91 s on 32 vCPUs (Intel Xeon).", "Together these used 58 vCPU-minutes."]}}